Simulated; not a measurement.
{"formula": "Ca4PdCu", "space_group": "C2/c", "property": "electric field gradients and quadrupole couplings", "method": {"name": "r²SCAN", "program": "our DFT code", "known_error": "In our tests on 74 crystals, 83 quadrupole couplings of various elements lay typically 10% from the measured ones, and within 25% four times in five, though small ones can be far off."}, "notes": ["The gradients are for atoms at rest. Vzz is the tensor's principal value of largest size. A coupling is the size of eQVzz/h, for the isotope's tabulated quadrupole moment Q (Stone, IAEA, INDC(NDS)-0833, 2021). A site's number counts its element's sites in the structure's order.", "The gradient at Pd is what is left of large parts that cancel. In our repeats of gradients over 0.3 × 10²¹ V/m² that passed our other checks, our DFT code's and VASP's sizes differed by over a quarter at 3 of 36 sites of Pd and 12 of 55 of Pt."], "caution": "Some of these results are doubtful; see the notes after them.", "values": {"sites": {"Ca1": {"Vzz_1e21_V_per_m2": -1.28, "asymmetry": 0.37, "isotope": "43Ca", "quadrupole_coupling_size_MHz": 1.27, "highest_NQR_line_MHz": 0.267}, "Ca2": {"Vzz_1e21_V_per_m2": 2.19, "asymmetry": 0.88, "isotope": "43Ca", "quadrupole_coupling_size_MHz": 2.16, "highest_NQR_line_MHz": 0.426}, "Pd": {"Vzz_1e21_V_per_m2": -6.87, "asymmetry": 0.65, "isotope": "105Pd", "quadrupole_coupling_size_MHz": 110, "highest_NQR_line_MHz": 30.7}, "Cu": {"Vzz_1e21_V_per_m2": 1.98, "asymmetry": 0.13, "Vzz_axis": "at 28° to its shortest bond (to Ca)", "isotope": "63Cu", "quadrupole_coupling_size_MHz": 10.5, "highest_NQR_line_MHz": 5.29}}}, "structure": {"cell": {"a": 9.391, "b": 13.685, "c": 6.645, "beta": 125.03}, "sites": [["Ca", "8f", 0.1274, 0.178, 0.0993], ["Ca", "8f", 0.1994, 0.4404, 0.2613], ["Pd", "4e", 0, 0.0025, 0.25], ["Cu", "4e", 0, 0.6352, 0.25]], "relaxed_in": "r²SCAN", "starting_structure": "a calculated one from the Alexandria database"}, "ground_state": {"method": "r²SCAN", "program": "our DFT code", "energy_above_hull_meV_per_atom": 58, "magnetic_order": "none"}, "notes_on_the_results": {"notes": ["By Löwdin's projections, Cu's d orbitals hold 9.79 electrons, and dxy + dx²−y² − (dxz + dyz)/2 − dz² is +0.01, with z along the axis of Vzz. These counts move charge from anions to cations, so they compare only between sites with like neighbours, and to about 0.03 electron. A positive imbalance makes Vzz more positive, but uneven p orbitals, which aren't counted, often outweigh it.", "At Ca1, Ca2 and Pd, a coarser mesh of k-points may change the gradient by up to a quarter, or by 0.04 × 10²¹ V/m² where it is small.", "Where the asymmetry is near 1, Vzz's sign and axis say little."]}, "run_times": {"this_property": ["Our DFT code, r²SCAN single point with electric field gradients, 2 runs (12 atoms): 22 s (288 k-points) and 28 s (540 k-points) on 16 vCPUs (AMD EPYC).", "Our DFT code, r²SCAN single point (12 atoms, 288 k-points): 30 s on 16 vCPUs (AMD EPYC).", "Together these used 21 vCPU-minutes."]}}